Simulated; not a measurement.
{"formula": "Ni2IrGa", "space_group": "P4/mmm", "property": "magnetic ground state among collinear orders", "method": {"name": "r²SCAN", "program": "dft", "known_error": "On metals of V to Ni other than oxides and halides in our tests, it told rightly whether a magnet has a net moment or is an antiferromagnet in 82 of 96, made strong magnets' net moments 14% too large on average, and gave moments to 13 of 22 that have no magnetic order. Its competing phases and elements may have used any of our builds. Put on one zero, their energies agreed within 0.13 meV per atom in nine of ten, but about one magnetic run in fifty ended in another state."}, "notes": ["The moments are spins alone, and a site's is that within a sphere whose radius is about 0.4 of its atom's shortest bond.", "The values with spin–orbit coupling rest on a further run, with no atom moved and the spins started along c. All the others leave it out.", "Moments that are too large can reverse the polarisation's sign, as they do in iron.", "In our tests r²SCAN made most magnetic metals' net moments too large, a few by over half. A weak moment can be several times too large, and even a large one may not be real."], "caution": "Some of these results are doubtful; see the notes after them.", "structure": {"cell": {"a": 3.611, "c": 3.759}, "sites": [["Ni", "2e", 0, 0.5, 0.5], ["Ir", "1a", 0, 0, 0], ["Ga", "1c", 0.5, 0.5, 0]], "relaxed_in": "r²SCAN", "starting_structure": "a calculated one from the Alexandria database"}, "values": {"magnetic_order": "ferromagnetic", "kind_of_order_is_decided_in_this_method": false, "net_moment_μB_per_formula_unit": 1.05, "magnetisation_T": 0.25, "site_moments_μB": {"Ni": 0.5, "Ir": 0.16}, "spin_polarisation_at_fermi_level_percent": -19, "with_spin_orbit": {"sizes_of_spin_moments_μB": {"Ni": 0.47, "Ir": 0.16}, "net_spin_moment_μB_per_formula_unit": 1.01}, "without_it_on_the_same_k_points": {"sizes_of_spin_moments_μB": {"Ni": 0.49, "Ir": 0.16}, "net_spin_moment_μB_per_formula_unit": 1.04}, "list_of_orders": [{"order": "parallel spins", "energy_meV_per_magnetic_atom": 0}, {"order": "spins opposed in none of the Ni–Ni pairs at 2.55 Å, none at 3.61 Å and half at 3.76 Å (0.2 μB on only half of the Ir)", "energy_meV_per_magnetic_atom": 3.4}, {"order": "spins opposed in none of the Ni–Ni pairs at 2.55 Å, none at 3.61 Å and all at 3.76 Å (no moment on Ir)", "energy_meV_per_magnetic_atom": 17.4}, {"order": "spins opposed in half of the Ni–Ni pairs at 2.55 Å, all at 3.61 Å and none at 3.76 Å (0.3 μB on Ni and no moment on Ir)", "energy_meV_per_magnetic_atom": 24}]}, "ground_state": {"method": "r²SCAN", "program": "dft", "energy_above_hull_meV_per_atom": 23}, "notes_on_the_results": {"notes": ["By their coarse meshes of k-points, the list's energies can be several meV off.", "The polarisation is averaged over about 0.1 eV, and is negative since it favours the minority spin.", "The magnetic order is undecided, since the lowest states are too close to rank with confidence. One of them has opposed spins and no net moment, and the values are for another.", "This is the lowest state found from 11 collinear starts. The list's distances and energies, per Ni, are from rougher runs with fewer k-points, on the structure relaxed from parallel spins. With the full k-points, and relaxed only where that promised a gain, the best other state lies 2.4 meV per Ni higher. The best other state turns over less often than the simplest orders do, as with two layers up and two down, or unevenly, as with one spin in four. Against parallel spins, the lowest of the simplest lies at +18.1 meV per Ni with the full k-points. The list leaves out further states, from +26 up."]}}